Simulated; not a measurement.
{"material": "amorphous SiO₂/largely crystalline HfO₂ with an oxide layer of 75% Ba and 25% Rb", "family": "dipole layers between amorphous silica and largely crystalline hafnia", "design": {"dopant": "Ba", "codopant": "Rb", "share": 25}, "added_cations_1e14_per_cm2": {"Ba": 5.44, "Rb": 1.81}, "method": "Learned potentials made this structure. NEP89 quenched the two films, and PET-MAD relaxed them, and then, with every mass set to 25 u, melted the middle of the stack at 5000 K, held it at 3200 K for 4.5 ps, cooled it to 1400 K in 9 ps and then to 100 K, and relaxed it. r²SCAN at 500 eV (PAW, Γ point, dipole correction) then relaxed it for up to 12 steps, towards 0.12 eV/Å. Atoms tagged 0 stayed where the potentials put them, and those tagged 2 moved as one body. The undoped stacks' and crystalline oxides' values were calculated beforehand in the DFT code, with the same PAW files. A threshold shift is the vacuum step of a blank, which is the same stack with a layer of HfO₂, less this stack's.", "check_against_measurements": "This method missed its check: for six elements, differences between mean shifts were 0.32 V off, where 0.25 was allowed and predicting no change gives 0.44. That supports a large change's direction, and not its size. The other quantities are unchecked. No measured shift was compared for Ba. No measured shift was compared for Rb.", "limits": "There is no silicon channel, gate metal or fixed charge, and the layer was put at the interface by hand. The potentials have no explicit long-range electrostatics. PET-MAD's energies favour large dipoles more than r²SCAN's do, so it probably exaggerates differences between layers. The slab's free faces can set its gap. The melt's height is fixed by an assumed volume for each oxide, which the added thickness mostly repeats.", "note": "This is one small glass. Its step scatters from glass to glass by 0.6 to 1.2 V, depending on the layer, so only the mean of many is a prediction. A state's shares are as the DFT code divides it among the atoms, and another division would give other shares.", "zero_of_the_shifts": "The blank only adds HfO₂ to HfO₂, which should shift nothing, yet its vacuum step lies 0.26 ± 0.05 V from that of the stack with no layer, for an unknown cause. So the zero of these shifts is unsure by about that much, and those from the blank were mostly more negative than the measured ones.", "threshold_shift_of_all_cells_V": {"mean": -1.419, "standard_error": 0.091, "cells": 123, "mean_from_the_stack_with_no_layer": -1.155}, "r2SCAN": {"vacuum_step_hafnia_less_silica_eV": -0.833, "slab_gap_eV": 3.048, "highest_filled_state_shares": {"O": 0.87, "Si": 0.0, "Hf": 0.0, "Rb": 0.01, "Ba": 0.12}, "lowest_empty_state_shares": {"O": 0.4, "Si": 0.0, "Hf": 0.6, "Rb": 0.0, "Ba": 0.0}, "threshold_shift_V": -0.083, "largest_force_left_eV_per_angstrom": 0.227, "dopants": {"Ba": {"effective_coordination_number": 5.62, "oxygen_bond_angstrom": 2.7, "share_of_its_oxygens_on_Si": 0.54, "share_of_its_oxygens_on_Hf": 0.54}, "Rb": {"effective_coordination_number": 5.33, "oxygen_bond_angstrom": 3.028, "share_of_its_oxygens_on_Si": 0.58, "share_of_its_oxygens_on_Hf": 0.42}}, "Si_O_Si_bridges": 43, "oxygens_on_one_Si": 10, "O_O_bonds": 0}, "structure_from_the_learned_potentials": {"cell_angstrom": [10.5, 10.5, 30.0], "elements": "O O O O O O O O O O Si O O Si O Si O Si Si Si O O Si O Si Si O O O O O O O O O Si Si Si Si O O O O Si Si Si Si O O O O O O Si O Si Si Si O Si Si O O O Si O O O O O O O O O Hf O O Hf O O O O Hf Hf O Hf Hf O O O O O O O Hf Hf Hf O O O Hf O O O O Hf O O O O O Hf Hf O O O O Hf O O O Hf Hf O O Hf Hf O O O Hf O Hf O O Hf Hf O Hf O Hf O O O O Rb Ba O O Ba O O Ba O Ba Ba Rb Ba O", "tags": "111111010110011001101100110001111110100000001100101011010100010101000000212212122222111121121111122112211112221212222211212122112222211111212211111111111111111", "positions_angstrom": [[1.569, 4.401, 11.97], [1.866, 6.769, 11.08], [8.817, 9.997, 10.587], [0.835, 0.519, 10.466], [9.872, 4.176, 13.655], [1.79, 4.606, 14.711], [4.453, 9.65, 6.907], [3.904, 8.116, 15.828], [8.537, 1.467, 6.458], [9.583, 6.275, 11.187], [2.703, 5.379, 11.315], [7.376, 3.233, 5.145], [0.946, 4.693, 7.147], [5.318, 7.887, 15.154], [6.215, 10.213, 10.545], [6.876, 3.673, 9.069], [5.668, 2.308, 6.67], [7.38, 9.861, 13.868], [0.231, 1.893, 9.706], [7.638, 4.477, 6.186], [7.508, 4.85, 10.053], [6.894, 2.163, 9.714], [7.037, 1.801, 5.931], [3.736, 7.984, 8.966], [9.787, 9.263, 15.948], [10.384, 9.69, 10.269], [4.227, 7.091, 6.559], [0.634, 2.072, 6.739], [2.06, 8.692, 7.04], [7.761, 7.656, 10.084], [5.099, 7.262, 13.653], [3.535, 5.424, 9.889], [7.401, 8.875, 12.494], [9.777, 2.769, 10.563], [0.529, 6.505, 13.262], [10.15, 5.696, 7.171], [0.422, 7.071, 11.723], [1.544, 3.213, 7.476], [5.978, 0.838, 9.318], [6.539, 0.26, 5.554], [0.088, 8.867, 8.873], [5.784, 6.479, 8.536], [7.687, 3.846, 7.684], [4.573, 2.698, 7.796], [5.269, 6.158, 12.485], [4.552, 6.7, 9.604], [0.469, 8.68, 7.291], [9.09, 5.178, 6.046], [5.224, 7.007, 11.053], [5.279, 3.87, 8.711], [6.521, 5.223, 12.782], [10.352, 9.984, 6.515], [6.18, 9.266, 14.814], [7.478, 9.135, 10.871], [9.738, 0.863, 8.645], [0.842, 4.78, 13.446], [5.798, 6.813, 6.929], [8.536, 6.176, 9.923], [4.536, 1.378, 8.752], [9.944, 0.983, 7.045], [3.575, 8.362, 7.377], [3.859, 5.32, 12.457], [6.461, 5.6, 6.1], [0.812, 9.088, 15.566], [6.073, 9.755, 6.77], [6.4, 6.882, 15.924], [9.519, 5.755, 8.664], [6.605, 8.215, 6.618], [3.15, 3.108, 7.136], [6.627, 10.364, 8.186], [1.504, 2.949, 9.064], [10.481, 7.232, 6.774], [4.658, 1.344, 23.037], [4.663, 5.676, 19.393], [1.156, 8.065, 24.427], [1.153, 9.319, 22.844], [2.864, 5.918, 21.264], [6.405, 5.481, 23.326], [0.97, 8.762, 18.861], [1.158, 6.594, 23.039], [6.404, 4.106, 24.797], [8.152, 9.321, 22.844], [9.905, 5.482, 23.327], [4.658, 2.814, 24.428], [9.913, 1.033, 21.148], [1.313, 1.89, 20.707], [6.48, 4.555, 19.4], [8.062, 0.774, 19.29], [8.155, 6.597, 23.037], [9.996, 4.891, 17.325], [2.852, 0.635, 21.264], [1.159, 4.068, 22.847], [6.275, 8.314, 20.655], [6.452, 0.553, 21.281], [9.897, 4.949, 19.224], [1.325, 7.69, 20.551], [2.713, 4.74, 19.45], [2.907, 1.666, 24.854], [2.905, 4.107, 24.805], [0.824, 3.643, 19.802], [8.01, 2.0, 20.869], [9.901, 1.667, 24.854], [2.907, 6.918, 24.855], [6.515, 5.874, 21.264], [3.019, 1.629, 16.098], [4.642, 7.037, 20.896], [1.179, 6.172, 19.238], [6.405, 9.358, 24.802], [8.156, 1.349, 23.028], [4.656, 6.596, 23.035], [6.133, 3.866, 17.686], [9.903, 0.231, 23.328], [4.606, 1.615, 20.785], [6.404, 6.915, 24.854], [9.905, 6.917, 24.853], [4.662, 9.32, 22.842], [4.653, 4.069, 22.846], [2.905, 0.232, 23.327], [3.227, 8.303, 20.324], [7.894, 6.17, 19.031], [1.155, 1.344, 23.044], [6.537, 9.895, 19.451], [4.657, 8.065, 24.426], [9.703, 5.983, 21.112], [2.906, 9.358, 24.796], [8.156, 2.815, 24.423], [9.988, 10.04, 19.224], [6.142, 2.976, 20.636], [8.156, 4.073, 22.841], [6.41, 1.664, 24.851], [8.155, 8.066, 24.428], [9.904, 4.109, 24.798], [6.408, 0.229, 23.326], [0.974, 0.972, 19.032], [9.144, 7.797, 16.469], [7.491, 7.524, 17.528], [8.24, 7.394, 20.877], [8.446, 3.595, 19.745], [1.156, 2.817, 24.431], [9.97, 8.605, 20.899], [2.906, 5.479, 23.331], [9.9, 9.358, 24.799], [2.684, 4.508, 17.55], [3.208, 2.947, 20.251], [8.809, 9.513, 14.625], [2.577, 9.661, 13.575], [3.088, 10.035, 17.509], [8.303, 8.672, 19.12], [0.273, 8.67, 11.528], [0.856, 2.634, 16.573], [9.563, 10.332, 17.161], [4.928, 0.586, 19.152], [8.095, 2.876, 12.293], [6.148, 8.963, 17.731], [8.393, 6.4, 14.064], [1.432, 6.63, 16.495], [7.197, 1.505, 16.632], [4.238, 3.723, 15.731], [7.24, 0.912, 13.654]]}, "structure_after_r2SCAN": {"cell_angstrom": [10.5, 10.5, 30.0], "elements": "O O O O O O O O O O Si O O Si O Si O Si Si Si O O Si O Si Si O O O O O O O O O Si Si Si Si O O O O Si Si Si Si O O O O O O Si O Si Si Si O Si Si O O O Si O O O O O O O O O Hf O O Hf O O O O Hf Hf O Hf Hf O O O O O O O Hf Hf Hf O O O Hf O O O O Hf O O O O O Hf Hf O O O O Hf O O O Hf Hf O O Hf Hf O O O Hf O Hf O O Hf Hf O Hf O Hf O O O O Rb Ba O O Ba O O Ba O Ba Ba Rb Ba O", "tags": "111111010110011001101100110001111110100000001100101011010100010101000000212212122222111121121111122112211112221212222211212122112222211111212211111111111111111", "positions_angstrom": [[1.546, 4.488, 11.978], [1.81, 6.878, 11.2], [8.737, 10.045, 10.468], [0.781, 0.548, 10.484], [9.951, 4.072, 13.763], [1.81, 4.923, 14.63], [4.453, 9.65, 6.907], [3.754, 8.62, 15.592], [8.537, 1.467, 6.458], [9.578, 6.248, 11.147], [2.676, 5.503, 11.369], [7.376, 3.233, 5.145], [0.946, 4.693, 7.147], [5.179, 8.268, 14.996], [6.134, 10.176, 10.496], [6.876, 3.673, 9.069], [5.668, 2.308, 6.67], [7.221, 10.183, 13.587], [0.215, 1.917, 9.698], [7.638, 4.477, 6.186], [7.488, 4.86, 10.05], [6.901, 2.16, 9.695], [7.037, 1.801, 5.931], [3.736, 7.984, 8.966], [9.667, 9.893, 15.595], [10.313, 9.726, 10.239], [4.227, 7.091, 6.559], [0.634, 2.072, 6.739], [2.06, 8.692, 7.04], [7.76, 7.668, 10.046], [4.992, 7.482, 13.583], [3.492, 5.5, 9.935], [7.39, 8.984, 12.434], [9.754, 2.843, 10.488], [0.308, 6.553, 13.29], [10.15, 5.696, 7.171], [0.307, 7.141, 11.755], [1.544, 3.213, 7.476], [5.978, 0.838, 9.318], [6.539, 0.26, 5.554], [0.088, 8.867, 8.873], [5.784, 6.479, 8.536], [7.687, 3.846, 7.684], [4.573, 2.698, 7.796], [5.267, 6.306, 12.522], [4.561, 6.721, 9.615], [0.469, 8.68, 7.291], [9.09, 5.178, 6.046], [5.274, 7.042, 11.036], [5.279, 3.87, 8.711], [6.484, 5.37, 12.945], [10.352, 9.984, 6.515], [6.137, 9.567, 14.654], [7.438, 9.149, 10.813], [9.738, 0.863, 8.645], [0.791, 4.885, 13.422], [5.798, 6.813, 6.929], [8.526, 6.188, 9.912], [4.536, 1.378, 8.752], [9.944, 0.983, 7.045], [3.575, 8.362, 7.377], [3.858, 5.444, 12.491], [6.461, 5.6, 6.1], [0.679, 9.66, 15.197], [6.073, 9.755, 6.77], [6.162, 7.32, 15.943], [9.519, 5.755, 8.664], [6.605, 8.215, 6.618], [3.15, 3.108, 7.136], [6.627, 10.364, 8.186], [1.504, 2.949, 9.064], [10.481, 7.232, 6.774], [4.524, 2.048, 22.66], [4.552, 6.313, 19.012], [1.022, 8.769, 24.05], [1.019, 10.023, 22.466], [2.72, 6.61, 20.885], [6.271, 6.184, 22.949], [0.823, 9.43, 18.524], [1.024, 7.297, 22.662], [6.27, 4.81, 24.42], [8.018, 10.025, 22.467], [9.771, 6.186, 22.949], [4.524, 3.517, 24.051], [9.772, 1.732, 20.79], [1.18, 2.596, 20.368], [6.386, 5.246, 18.934], [7.925, 1.511, 18.917], [8.021, 7.3, 22.659], [9.788, 5.535, 16.886], [2.723, 1.341, 20.897], [1.025, 4.771, 22.47], [6.112, 9.005, 20.285], [6.316, 1.293, 20.925], [9.773, 5.659, 18.815], [1.19, 8.338, 20.178], [2.572, 5.413, 19.076], [2.773, 2.37, 24.477], [2.771, 4.81, 24.428], [0.675, 4.318, 19.376], [7.882, 2.731, 20.488], [9.767, 2.371, 24.477], [2.774, 7.621, 24.477], [6.396, 6.571, 20.887], [2.945, 2.082, 15.776], [4.519, 7.685, 20.507], [1.054, 6.845, 18.804], [6.271, 10.061, 24.425], [8.022, 2.053, 22.651], [4.522, 7.299, 22.658], [6.27, 4.51, 17.198], [9.769, 0.935, 22.95], [4.467, 2.359, 20.442], [6.27, 7.618, 24.476], [9.772, 7.621, 24.475], [4.528, 10.024, 22.464], [4.519, 4.772, 22.468], [2.771, 0.935, 22.949], [3.099, 8.957, 19.925], [7.786, 6.899, 18.642], [1.021, 2.047, 22.666], [6.389, 10.644, 19.146], [4.523, 8.769, 24.049], [9.595, 6.679, 20.719], [2.772, 10.062, 24.418], [8.022, 3.519, 24.046], [9.869, 10.722, 18.906], [6.011, 3.692, 20.176], [8.022, 4.777, 22.464], [6.276, 2.368, 24.474], [8.021, 8.769, 24.05], [9.77, 4.812, 24.421], [6.274, 0.932, 22.949], [0.874, 1.634, 18.716], [8.943, 8.449, 16.068], [7.342, 8.34, 17.223], [8.098, 8.083, 20.53], [8.343, 4.339, 19.41], [1.022, 3.52, 24.054], [9.851, 9.28, 20.565], [2.772, 6.182, 22.954], [9.767, 10.062, 24.422], [2.648, 5.089, 17.217], [3.041, 3.663, 19.952], [8.669, 10.373, 14.371], [2.583, 10.685, 13.458], [3.002, 10.574, 17.286], [8.146, 9.416, 18.839], [0.12, 8.721, 11.52], [0.785, 3.134, 16.374], [9.481, 10.933, 16.853], [4.784, 1.331, 18.815], [8.092, 3.056, 12.233], [6.006, 9.779, 17.393], [8.327, 6.021, 14.744], [1.452, 7.229, 16.019], [6.961, 1.862, 16.177], [4.186, 4.174, 15.415], [6.769, 1.126, 13.123]]}, "run_times": ["melt and quench of 2 cells with the learned potential PET-MAD, 64 runs (159 atoms): 1,761 to 6,635 s each on 4 vCPUs (AMD EPYC, Intel Xeon).", "r²SCAN relaxation, 123 runs (159 atoms): 126 to 4,817 s each on 16 vCPUs (AMD EPYC, Intel Xeon).", "HSE06 single point, 4 runs (159 atoms): 655 to 1,001 s each on 16 vCPUs (Intel Xeon)."]}